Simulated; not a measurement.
{"formula": "Ba2SrTi3O9", "space_group": "Cmm2", "property": "Raman spectrum", "method": {"name": "harmonic modes at Γ, from force constants, Born charges and Raman tensors by perturbation theory in r²SCAN, with Placzek's formula for a powder's areas at 532 nm and 300 K, off resonance", "program": "The DFT code, with our own scripts for the modes, their symmetries and their areas", "known_error": "In our tests on 40 insulators, half of 110 measured Raman lines were met within 1.4%, and nine in ten within 7%; none of those crystals had an imaginary mode at Γ."}, "notes": ["Strongest means of largest area. Widths aren't calculated, and a narrow line may stand taller.", "A mode whose frequency is imaginary or zero has no Raman strength.", "Only a few kinds of bond are examined in naming a mode's motion, so it may also stretch others.", "Polar modes are given at their transverse frequencies, with only the Raman area that is scattered within about 15 cm⁻¹ of those. Their longitudinal and oblique waves scatter at other frequencies, and are left out of the lines, the total and the shares.", "A negative frequency is an imaginary one.", "Stability away from Γ wasn't calculated.", "The remaining notes are on the crystal's structure and ground state.", "The gap in r²SCAN is typically 20 to 30% too narrow, by our tests."], "caution": "Some of these results are doubtful; see the notes after them.", "values": {"lines_allowed_by_symmetry": 42, "strongest_line_cm-1": null, "strongest_line_percent_of_area": null, "strongest_line_efficiency_1e-9_per_cm_per_sr": null, "total_efficiency_1e-9_per_cm_per_sr": null, "lines": [{"frequency_cm-1": -112, "symmetry": "B1", "area_percent_of_strongest": null, "kinetic_energy_and_motion": "O 57%, Ti 42%; stretches Ti–O"}, {"frequency_cm-1": -107, "symmetry": "B2", "area_percent_of_strongest": null, "kinetic_energy_and_motion": "O 56%, Ti 43%; stretches Ti–O"}, {"frequency_cm-1": 97, "symmetry": "A1", "area_percent_of_strongest": null, "kinetic_energy_and_motion": "Sr 81%, Ba 18%"}, {"frequency_cm-1": 99, "symmetry": "A2", "area_percent_of_strongest": null, "kinetic_energy_and_motion": "Ba 83%"}, {"frequency_cm-1": 102, "symmetry": "B1", "area_percent_of_strongest": null, "kinetic_energy_and_motion": "Sr 72%, Ba 19%"}, {"frequency_cm-1": 107, "symmetry": "B2", "area_percent_of_strongest": null, "kinetic_energy_and_motion": "Ba 98%"}, {"frequency_cm-1": 121, "symmetry": "A1", "area_percent_of_strongest": null, "kinetic_energy_and_motion": "Ba 94%"}, {"frequency_cm-1": 123, "symmetry": "B2", "area_percent_of_strongest": null, "kinetic_energy_and_motion": "Sr 70%, Ba 23%"}, {"frequency_cm-1": 162, "symmetry": "A1", "area_percent_of_strongest": null, "kinetic_energy_and_motion": "Ba 38%, O 38%, Ti 19%"}, {"frequency_cm-1": 163, "symmetry": "B1", "area_percent_of_strongest": null, "kinetic_energy_and_motion": "Ti 32%, Ba 30%, O 29%"}, {"frequency_cm-1": 170, "symmetry": "B2", "area_percent_of_strongest": null, "kinetic_energy_and_motion": "Ba 32%, Ti 32%, O 24%"}, {"frequency_cm-1": 187, "symmetry": "A2", "area_percent_of_strongest": null, "kinetic_energy_and_motion": "O 91%"}, {"frequency_cm-1": 217, "symmetry": "B2", "area_percent_of_strongest": null, "kinetic_energy_and_motion": "Ti 70%, O 28%"}, {"frequency_cm-1": 221, "symmetry": "A1", "area_percent_of_strongest": null, "kinetic_energy_and_motion": "Ti 77%, O 21%"}, {"frequency_cm-1": 224, "symmetry": "B1", "area_percent_of_strongest": null, "kinetic_energy_and_motion": "O 88%"}, {"frequency_cm-1": 249, "symmetry": "B1", "area_percent_of_strongest": null, "kinetic_energy_and_motion": "O 86%"}, {"frequency_cm-1": 260, "symmetry": "A1", "area_percent_of_strongest": null, "kinetic_energy_and_motion": "O 59%, Ti 37%"}, {"frequency_cm-1": 274, "symmetry": "B2", "area_percent_of_strongest": null, "kinetic_energy_and_motion": "O 68%, Ti 29%"}, {"frequency_cm-1": 278, "symmetry": "A2", "area_percent_of_strongest": null, "kinetic_energy_and_motion": "O 77%, Ti 17%"}, {"frequency_cm-1": 285, "symmetry": "A2", "area_percent_of_strongest": null, "kinetic_energy_and_motion": "O 96%"}, {"frequency_cm-1": 294, "symmetry": "B2", "area_percent_of_strongest": null, "kinetic_energy_and_motion": "O 91%"}, {"frequency_cm-1": 299, "symmetry": "B1", "area_percent_of_strongest": null, "kinetic_energy_and_motion": "O 95%"}, {"frequency_cm-1": 316, "symmetry": "A1", "area_percent_of_strongest": null, "kinetic_energy_and_motion": "Ti 58%, O 41%; stretches Ti–O"}, {"frequency_cm-1": 321, "symmetry": "B2", "area_percent_of_strongest": null, "kinetic_energy_and_motion": "O 73%, Ti 27%"}, {"frequency_cm-1": 324, "symmetry": "B1", "area_percent_of_strongest": null, "kinetic_energy_and_motion": "O 89%"}, {"frequency_cm-1": 334, "symmetry": "A2", "area_percent_of_strongest": null, "kinetic_energy_and_motion": "O 89%"}, {"frequency_cm-1": 341, "symmetry": "A1", "area_percent_of_strongest": null, "kinetic_energy_and_motion": "O 82%, Ti 18%"}, {"frequency_cm-1": 359, "symmetry": "B1", "area_percent_of_strongest": null, "kinetic_energy_and_motion": "O 63%, Ti 34%; stretches Ti–O"}, {"frequency_cm-1": 379, "symmetry": "A2", "area_percent_of_strongest": null, "kinetic_energy_and_motion": "O 51%, Ti 47%; stretches Ti–O"}, {"frequency_cm-1": 389, "symmetry": "A1", "area_percent_of_strongest": null, "kinetic_energy_and_motion": "O 71%, Ti 28%"}, {"frequency_cm-1": 405, "symmetry": "B2", "area_percent_of_strongest": null, "kinetic_energy_and_motion": "O 74%, Ti 25%"}, {"frequency_cm-1": 459, "symmetry": "B1", "area_percent_of_strongest": null, "kinetic_energy_and_motion": "O 74%, Ti 25%"}, {"frequency_cm-1": 466, "symmetry": "A2", "area_percent_of_strongest": null, "kinetic_energy_and_motion": "O 88%; stretches Ti–O"}, {"frequency_cm-1": 486, "symmetry": "B2", "area_percent_of_strongest": null, "kinetic_energy_and_motion": "O 97%; stretches Ti–O"}, {"frequency_cm-1": 494, "symmetry": "A1", "area_percent_of_strongest": null, "kinetic_energy_and_motion": "O 74%, Ti 25%"}, {"frequency_cm-1": 497, "symmetry": "B2", "area_percent_of_strongest": null, "kinetic_energy_and_motion": "O 87%; stretches Ti–O"}, {"frequency_cm-1": 501, "symmetry": "B1", "area_percent_of_strongest": null, "kinetic_energy_and_motion": "O 96%; stretches Ti–O"}, {"frequency_cm-1": 504, "symmetry": "A1", "area_percent_of_strongest": null, "kinetic_energy_and_motion": "O 97%; stretches Ti–O"}, {"frequency_cm-1": 506, "symmetry": "B2", "area_percent_of_strongest": null, "kinetic_energy_and_motion": "O 83%, Ti 16%; stretches Ti–O"}, {"frequency_cm-1": 543, "symmetry": "A1", "area_percent_of_strongest": null, "kinetic_energy_and_motion": "O 99%; stretches Ti–O"}, {"frequency_cm-1": 723, "symmetry": "B2", "area_percent_of_strongest": null, "kinetic_energy_and_motion": "O 94%; stretches Ti–O"}, {"frequency_cm-1": 752, "symmetry": "A1", "area_percent_of_strongest": null, "kinetic_energy_and_motion": "O 95%; stretches Ti–O"}], "optical_modes_by_where_symmetry_allows_them": {"Raman": "7A2", "Raman and infrared": "12A1 + 10B1 + 13B2"}, "mean_electronic_permittivity": 5.5}, "structure": {"cell": {"a": 5.593, "b": 16.755, "c": 4.038}, "sites": [["Ba", "4e", 0, 0.333, 0], ["Sr", "2a", 0, 0, 0.0118], ["Ti", "2b", 0, 0.5, 0.5161], ["Ti", "4e", 0, 0.1647, 0.5159], ["O", "2b", 0, 0.5, 0.971], ["O", "4c", 0.25, 0.25, 0.4844], ["O", "4e", 0, 0.1629, 0.9717], ["O", "8f", 0.2469, 0.0817, 0.4788]], "relaxed_in": "r²SCAN", "starting_structure": "a calculated one from the Materials Project"}, "ground_state": {"method": "r²SCAN", "program": "dft", "energy_above_hull_meV_per_atom": 6, "magnetic_order": "none"}, "notes_on_the_results": {"notes": ["By the unsettled areas, the line of largest area above 50 cm⁻¹, at 316 cm⁻¹ and of symmetry A1, has an efficiency of 860 × 10⁻⁹ per cm and steradian, and 29% of the area of all the transverse lines above 50 cm⁻¹. Together, they have 2921 × 10⁻⁹ per cm and steradian.", "The line at 543 cm⁻¹ is 71% as strong as the strongest, so the calculation's error could make them change places.", "No strongest line or area counts as a value, since the structure is unstable as calculated.", "In the vibration at 316 cm⁻¹, with the largest move of an atom taken as 0.1 Å, the first-order changes of length include −0.14 to +0.14 Å for Ti–O (1.84 to 2.20 Å long, and changing most at 2.20), −0.06 to +0.06 Å for Sr–O (2.71 to 2.90 Å long, and changing most at 2.90) and −0.06 to +0.06 Å for Ba–O (2.78 to 2.91 Å long, and changing most at 2.91).", "For the three strongest lines by the unsettled areas, the sites with at least 15% of the kinetic energy are: Ti2 (33%), O4 (29%) and Ti1 (25%) in the A1 line at 316 cm⁻¹; O1 (41%), O3 (36%) and O4 (18%) in the A1 line at 543 cm⁻¹; O3 (51%), O2 (22%) and O4 (18%) in the B1 line at 299 cm⁻¹. An element's sites are numbered in the structure's order.", "With a least direct gap of only 2.55 eV in r²SCAN, the Raman strengths are rough, and in our test a gap of 1.2 eV gave ZnO the wrong strongest line. They grow fast as a gap narrows, so any error in the gap shows in them, and a laser of 2.33 eV that is near the real gap, or above it, gives other strengths, by resonance.", "An imaginary frequency means that in r²SCAN the crystal would distort along that vibration. Moving the atoms along the vibration at 112i cm⁻¹ would lower the space group to Cm."]}, "run_times": {"this_property": ["r²SCAN DFPT Γ-point phonons, permittivity and Born charges with their ground state (15 atoms, 80 k-points, further k-points of its own for the field's response): 1.8 min on 16 vCPUs (Intel Xeon).", "r²SCAN DFPT Raman tensors and χ⁽²⁾ with their ground state (15 atoms, 96 k-points, 288-point k-mesh for the density and further k-points of its own for the field's response): 3.0 min on 16 vCPUs (Intel Xeon).", "Together these used 77 vCPU-minutes."]}}